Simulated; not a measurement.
{"formula": "Sn3Se2S2", "space_group": "C2/m", "property": "orbital make-up of the electronic states", "method": {"name": "r²SCAN+rVV10, with Löwdin's projections of the states", "program": "our DFT code", "known_error": "In our tests on 61 crystals, our DFT code and VASP agreed within 0.05 eV on a centre and 1 point on a share nine times in ten, but another choice of orbitals often changes a share by 10 to 60% of itself, and typically moves a centre by 0.1 eV, or by 0.3 for an early metal's d and 0.7 for a metal's p."}, "notes": ["Our DFT code projects the states on free atoms' orbitals, made orthogonal by Löwdin's method, and our own script averages over energy, so counts and shares are approximate.", "A shell's centre is the mean energy of the middle 80% of its filled states, over all its element's atoms, and its marks are the means around their 10% and 90% points. Its count includes its share of the bonds, so a formally empty shell has one too.", "Energies are from the valence-band top, and states are counted down to −17 eV. A shell may have gaps between its marks, so its centre is a mean and needn't be a level. Weight in a distant band can pull a mark far out, and the centre too.", "The shares of the highest filled and the lowest empty state are means over any states that are degenerate with them. Those within 0.3 eV can differ, since a flatter band nearby can outweigh that state.", "The rest of the states lies in shells that aren't named, such as most elements' outer s, or in no orbital, as between the atoms.", "These states are calculated without spin–orbit coupling, which would split Se 4p and Sn 5p."], "caution": "The crystal's structure or ground state is in some doubt; see the notes after the results.", "values": {"filled_shells": {"Sn 5s": {"electrons_per_atom": 1.6, "centre_eV": -5.97, "lower_mark_eV": -10.5, "upper_mark_eV": -1.0}, "Sn 5p": {"electrons_per_atom": 1.8, "centre_eV": null, "lower_mark_eV": null, "upper_mark_eV": -1.1}, "Se 4p": {"electrons_per_atom": 4.5, "centre_eV": -2.51, "lower_mark_eV": -5.9, "upper_mark_eV": -0.8}, "S 3p": {"electrons_per_atom": 4.6, "centre_eV": -2.92, "lower_mark_eV": -6.3, "upper_mark_eV": -1.1}}, "shares_within_0.3_eV_of_the_valence_band_top_percent": {"Se 4p": 46, "Sn 5s": 21, "Sn 5p": 16, "S 3p": 15, "the rest": 2}, "shares_within_0.3_eV_of_the_conduction_band_bottom_percent": {"Sn 5s": 36, "S 3p": 26, "Se 4p": 22, "Sn 5p": 5, "the rest": 11}, "shares_of_the_highest_filled_state_percent": {"Se 4p": 51, "Sn 5s": 22, "S 3p": 14, "Sn 5p": 11, "the rest": 1}, "shares_of_the_lowest_empty_state_percent": {"Sn 5s": 41, "S 3p": 25, "Se 4p": 23, "the rest": 11}}, "structure": {"cell": {"a": 12.36, "b": 3.861, "c": 9.126, "beta": 116.39}, "sites": [["Sn", "2a", 0, 0, 0], ["Sn", "4i", 0.206, 0, 0.7266], ["Se", "4i", 0.1508, 0, 0.3156], ["S", "4i", 0.3713, 0, 0.0372]], "relaxed_in": "r²SCAN+rVV10", "starting_structure": "a calculated one from the Alexandria database"}, "ground_state": {"method": "r²SCAN+rVV10", "program": "our DFT code", "energy_above_hull_meV_per_atom": 44, "magnetic_order": "none"}, "notes_on_the_results": {"notes": ["Part of Sn 5p lies far down, among the s bands, which pull its lower mark down to −13.1 eV, and can pull its centre too, which comes out at −4.45 eV, so neither is given as a value.", "The remaining notes are on the crystal's structure and ground state.", "The crystal's relaxation began in space group P-1 with 7 atoms in the primitive cell, and ended within 0.03 Å of the higher symmetry of space group C2/m.", "At its size, the gap in r²SCAN+rVV10 is typically 20 to 40% too narrow, by our tests, and can be under half the real one."]}, "run_times": {"this_property": ["Our DFT code, r²SCAN+rVV10 single point with density of states (7 atoms, 160 k-points, 1,120-point k-mesh for the density of states): 28 s on 16 vCPUs (AMD EPYC)."]}}